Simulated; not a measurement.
{"formula": "La3Ru2Cu2Ge4", "space_group": "Immm", "property": "optical response and colour of a metal", "method": {"name": "r²SCAN", "program": "dft", "known_error": "In our tests on 21 metals, its reflectance near 633 nm missed the measured one by 4 percentage points in the median, but by 19 to 28 in copper, TiN and AuAl₂, and in an earlier test by 38 in VN."}, "notes": ["The spectrum is that of independent particles, without local fields or spin–orbit coupling. The free electrons' damping isn't calculated, but taken as 0.1 eV. The transitions between bands are smeared by 0.1 eV, and their lifetimes, which would smooth peaks and dips, are left out.", "A reflectance is a flat surface's at normal incidence, and the colour is that of its mirror reflection in daylight. They and ε are means over polarisations. The film is free-standing and has that mean ε, and the sunlight is AM1.5G. The sphere is far smaller than the wavelength, and a value for a range is a mean over photon energy. The dip is the lowest clear local minimum from 390 to 750 nm, and its place is only rough.", "r²SCAN misplaces the f levels of La, so the transitions from or to them are unreliable.", "The lowest plasmon is taken as the first energy at which ε₁ rises through zero with an ε₂ under 2, or under 5 if that zero is sharp. The strongest peak of energy loss can lie far higher. Over 8 eV ε₁ often grazes zero, so the plasmon can be many eV wide, and another zero could have counted. Its energy hasn't been tested against measurement."], "values": {"unscreened_plasma_energy_of_free_electrons_eV": 2.65, "least_unscreened_plasma_energy_over_polarisations_eV": 2.48, "polarisation_of_plasmon_and_onset": "along c", "lowest_plasmon_eV": 14.06, "interband_onset_eV": null, "reflectance_percent": {"450 nm": 42, "550 nm": 46, "633 nm": 48, "650 nm": 47}, "permittivity_at_633_nm": {"ε1": 6.4, "ε2": 17}, "dip_in_reflectance": {"wavelength_nm": 420, "reflectance_percent": 40}, "interband_ε2": {"0.5 eV": 43, "0.75 eV": 28, "1 eV": 29, "1.25 eV": 18, "1.5 eV": 16, "2 eV": 17, "3 eV": 12, "5 eV": 9.5}, "colour_CIELAB": {"L*": 74, "a*": 1, "b*": 5, "C*": 5}, "sunlight_absorbed_by_an_opaque_piece_percent": 51, "daylight_through_a_10_nm_film_percent": 29, "width_of_hyperbolic_range_eV": 0.0, "absorption_of_a_small_sphere_in_water_um2_per_um3": {"400 to 700 nm": 15, "700 to 1350 nm": 6.1}, "mean_interband_ε2_from_800_to_2500_nm": 25}, "structure": {"cell": {"a": 4.284, "b": 4.348, "c": 24.224}, "sites": [["La", "2a", 0, 0, 0], ["La", "4j", 0.5, 0, 0.1523], ["Ru", "4i", 0, 0, 0.2487], ["Cu", "4j", 0.5, 0, 0.4022], ["Ge", "4i", 0, 0, 0.4476], ["Ge", "4j", 0.5, 0, 0.2998]], "relaxed_in": "r²SCAN", "starting_structure": "a calculated one from the Open Quantum Materials Database"}, "ground_state": {"method": "r²SCAN", "program": "dft", "energy_above_hull_meV_per_atom": 14, "magnetic_order": "none"}, "notes_on_the_results": {"notes": ["The free electrons' plasma energy is 2.65 eV (2.5 along a, 2.7 along b and 2.8 along c). The plasmon is given for light polarised along c, where the crystal conducts best. That polarisation's ε₁ first rises through zero at 1.55 eV, but with an ε₂ of 14 that is too damped to count as a plasmon. The lowest zero that is sharp, or has little loss, is the plasmon at 14.06 eV.", "For light polarised along c, the ε₂ of the transitions between bands is already over 1 at 0.3 eV, the lowest energy that is looked at, so no onset is given. A clear window, in which it stays under 1 just above the plasmon, is looked for only where the plasmon lies under 5 eV.", "At 633 nm, depending on the polarisation, it reflects 46% along a, 47% along b and 49% along c, a contrast of 3 points.", "The absorption of a small sphere of it in water has no strong, clear peak between 0.5 and 5 eV, but rises to 52 μm² per μm³ by 5 eV. The sphere's plasmon needs ε₁ near −3.5 and a small ε₂.", "From 0.62 eV to 1.54 eV, ε₁ is negative for one polarisation and positive for another, and that is the widest of several such stretches. But to count as hyperbolic it has to be larger in size than ε₂ in both, and no such range is 0.05 eV wide. Within that stretch it comes nearest at 1.07 eV, where ε is 7.7 + 22i along a, 12 + 20i along b and −22 + 36i along c."]}, "run_times": {"this_property": ["r²SCAN single point with independent-particle optics (11 atoms, 280 k-points, 193 bands, k·p interpolation between the k-points): 6.4 min on 4 vCPUs (Intel Xeon)."]}}